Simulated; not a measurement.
{"formula": "V4Ru4Rh5", "space_group": "I4/m", "property": "plasma frequency and Fermi velocity", "method": {"name": "r²SCAN", "program": "The DFT code and BoltzTraP2 26.3.1", "known_error": "In our tests on 28 metals, its plasma frequencies missed the measured ones by 13% in the median and were mostly too high, most of all in the magnets Fe and FeSn, at 1.7 and 2.6 times the measured."}, "notes": ["BoltzTraP2 interpolated the bands from 3515 irreducible k-points. The sums over the Fermi surface are at 300 K, without spin–orbit coupling. The plasma frequency is Drude's, unscreened. All electrons are taken to have one mean free path λ, which isn't calculated. Correlations that make electrons heavier are left out."], "structure": {"cell": {"a": 9.61, "c": 3.797}, "sites": [["V", "8h", 0.1371, 0.2322, 0], ["Ru", "8h", 0.0875, 0.6117, 0], ["Rh", "2a", 0, 0, 0], ["Rh", "8h", 0.3085, 0.45, 0]], "relaxed_in": "r²SCAN", "starting_structure": "a calculated one from the Alexandria database"}, "values": {"plasma_frequency_eV": 3.39, "rms_fermi_velocity_1e5_m_per_s": 2.69, "resistivity_times_mean_free_path_1e-16_ohm_m2": 12.5, "lowest_plasma_frequency_eV": 3.03, "highest_plasma_frequency_eV": 4.0, "resistivity_times_mean_free_path_along_best_axis_1e-16_ohm_m2": 9.25, "resistivity_times_mean_free_path_along_worst_axis_1e-16_ohm_m2": 15.2}, "ground_state": {"method": "r²SCAN", "program": "dft", "energy_above_hull_meV_per_atom": 87, "magnetic_order": "none"}, "notes_on_the_results": {"notes": ["The plasma frequency is 3.03 eV in the ab plane and 4.00 along c, with a root mean square of 3.39. On their own k-mesh, these sums have 0.82 states per eV and atom at the Fermi level.", "The resistivity times λ is 15.2 × 10⁻¹⁶ Ω m² in the ab plane and 9.25 along c, with a harmonic mean of 12.5."]}, "run_times": {"this_property": ["r²SCAN single point with band energies, 14 runs (13 atoms, 324 k-points): from 13 s (bands at 527 k-points) to 48 s (bands at 703 k-points) on 16 vCPUs, summing to 7.1 min.", "BoltzTraP2, band interpolation and Boltzmann transport, 4 runs (13 atoms, 13 bands): from 3 s (96 irreducible k-points) to 10 s (1,311 irreducible k-points) on 4 vCPUs (Intel Xeon), summing to 20 s.", "BoltzTraP2, band interpolation and Boltzmann transport (13 atoms, 13 bands, 3,515 irreducible k-points): 43 s on 32 vCPUs (AMD EPYC).", "Together these used 2.3 vCPU-hours."]}}